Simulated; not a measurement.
{"property": "adsorption energy", "adsorbate": "H2", "adsorbate_name": "hydrogen", "adsorbate_formula": "H2", "surface": "bare β-Ga₂O₃(010)", "series": ["Adsorption of light diatomic gases on bare β-Ga₂O₃(010), changing the molecule", "Adsorption of H2 on bare oxides, changing the oxide", "Adsorption of H2 on β-Ga₂O₃(010), changing how the surface is ended"], "definition": "The energy of the slab with one adsorbate, less those of the relaxed clean slab and the free adsorbate, so that a negative one means binding. It has no zero-point, thermal or spin–orbit term.", "method": "Plane-wave PAW DFT, with a dipole correction and Gaussian smearing of 0.01 eV, extrapolated to none. r²SCAN+rVV10 relaxed the slabs at a cutoff of 570 eV with the Γ point. rev-vdW-DF2, RPBE-D3, HSE06-D3 and ωB97M-V are self-consistent single points on those structures, at 510 eV (570 for ωB97M-V). D3 is the dftd3 library's, with zero damping for RPBE and Becke–Johnson damping for HSE06. The free adsorbate is in a box, at Γ. The DFT code's cutoffs are the middle of a smooth edge, and its single points have its search for lower electronic states. The slab's runs have no spin, and that with the adsorbate was tested for a magnetic state.", "slab": "The slab was cut from the bulk crystal, with 6 planes, of which the lowest 2 are held. Its back is bare and relaxed. Its cell has 48 Ga and 72 O, and one adsorbate on one side, which is 0.73 per nm².", "search": "The learned potential PET-MAD with D3 proposed poses from 80 starts and 24 further moves, and a second search proposed other sites for a product. DFT took a few steps in 10 trials, and went on to relax 4. The search was for the whole molecule, and didn't look for its reactions, whose products may lie much lower. Starts were put in contact, so a barrier may lie between the gas and a structure here.", "known_errors": "Against 25 measured energies of small molecules on bare MgO, TiO₂ and ZnO, r²SCAN+rVV10 passed our check. It missed them by 0.12 eV on average (20% of their mean), always binding too strongly, and changes between like cases by 0.08 eV (23%). The other methods' errors in the energies were 9% in rev-vdW-DF2, 17% in RPBE-D3, 24% in HSE06-D3 and 19% in ωB97M-V. In 76 adsorptions of molecules on silicon and, less often, its oxide and nitride, mostly weak ones, the mean differences from our values corrected to CCSD(T) were 8% (0.05 eV) for r²SCAN+rVV10, 10% for rev-vdW-DF2, 12% for ωB97M-V, 15% for RPBE-D3 and 17% for HSE06-D3. In 70 random cases, two searches that were at least as thorough as this one differed by over 0.05 eV in five (by up to 1.2 eV, or about 50%), and in a sixth only one of them found a minimum with the molecule whole. So a lower structure is missed in a few per cent or more. In 25 cases, 1.3 to 2 times the area moved the energy by 0.02 eV on average (1%), and 0.19 at most. In 27 cases on nine crystalline faces, a slab half as thick again moved it by 0.01 eV on average (1%) and 0.08 at most, but on rutile TiO₂(110) the thickness moved it by up to 0.3 eV (12%).", "notes": ["The energies here count from a higher, metastable form."], "adsorption_energy_eV": {"r²SCAN+rVV10": -0.26, "rev-vdW-DF2": -0.17, "RPBE-D3": -0.15, "HSE06-D3": -0.26, "ωB97M-V": -0.25}, "agreement": "The 5 functionals agree on the sign. They span 0.11 eV, or 42% of r²SCAN+rVV10's value.", "lower_product_from_another_start": {"about": "So in r²SCAN+rVV10 the whole adsorbate is at best metastable. The barrier to this wasn't calculated and may be high, and other products may lie lower.", "binding": "It is split into H (bonded to the surface's Ga) and H (bonded to the surface's O). Within the adsorbate 1 H–H bond opened. Within the slab 1 Ga–O bond formed.", "energy_from_the_same_zero_eV": {"r²SCAN+rVV10": -1.06, "rev-vdW-DF2": -0.9, "RPBE-D3": -0.83, "HSE06-D3": -1.1, "ωB97M-V": -1.11}}, "in_r²SCAN+rVV10": {"geometry": {"about": "A bond here is a distance within 0.4 Å of the sum of two covalent radii, or 0.3 Å with H, and a partial one within about 0.7 Å.", "binding": "Its H is near enough to the surface's Ga for a long or partial bond.", "bonds_to_the_surface": {"adsorbate H to surface Ga (which had bonds to 3 O)": {"ang": [2.15], "bond_index_ICOBI": [0.11]}}, "height_of_its_lowest_H_over_the_outermost_O_ang": 1.17, "its_most_changed_bonds_free_and_adsorbed_ang": {"H–H": [[0.741, 0.764]]}, "largest_move_in_the_slab_but_for_H_ang": {"Ga": 0.15}, "shortest_distance_to_its_periodic_images_ang": 11.24}, "parts_of_the_energy_eV": {"straining_the_slab": 0.04, "straining_the_adsorbate": 0.01, "joining_the_two_in_those_shapes": -0.31}, "rVV10's_term_within_the_whole_eV": -0.06, "bader_charges_e": {"net_on_the_adsorbate's_atoms": 0.03, "at_its_closest_bonds_before_and_after": {"adsorbate H": [0.0, -0.07], "surface Ga (which had bonds to 3 O)": [1.85, 1.87]}}, "dipole_of_the_free_adsorbate_debye": 0.0, "shift_of_the_vacuum_level_on_adsorption_eV": -0.15, "vibrations": {"about": "Harmonic and unscaled. The slab is fixed. Modes against the surface are rough, and those under 100 cm⁻¹ aren't listed.", "free_per_cm": [4434], "adsorbed_per_cm": [4059, 820, 484, 446, 285, 224], "change_of_zero_point_energy_on_adsorption_eV": 0.12}, "other_relaxed_structures": [{"binding": "No atom of it is within bonding distance of the surface, and it has no ordinary hydrogen bond.", "energy_from_the_same_zero_eV": -0.16}], "structure": {"about": "In Å, from the slab's nearest atom, with z along the outward normal.", "cell_ang": [[11.595, 0.0, 0.0], [-2.913, 11.854, 0.0], [0.0, 0.0, 25.0]], "adsorbate": ["H -0.42 -1.13 1.78", "H -0.04 -1.70 1.44"], "nearest_atoms_of_the_slab": ["Ga 0.00 0.00 0.00", "O 1.20 -3.21 0.30", "O -1.42 -3.64 0.26", "O -0.14 -1.28 -1.31", "O -1.52 0.94 0.23", "Ga 0.10 -3.21 -1.21", "O 1.60 0.60 0.28", "Ga 2.83 -2.78 -0.09", "Ga -2.97 -2.81 -0.09", "O -2.81 -1.42 -1.29"]}}, "orbital_levels_from_the_vacuum_eV": {"about": "A thin slab's edges differ from a thick crystal's, and may be those of either face. An empty level within 1.2 eV of the vacuum is left out.", "r²SCAN+rVV10": {"clean_slab_over_the_whole_zone": {"highest_filled": -6.41, "lowest_empty": -4.49}, "free_adsorbate": {"highest_filled": -10.78}, "with_the_adsorbate_on_the_mesh": {"highest_filled": -6.27, "lowest_empty": -4.31, "shares_of_those_on_the_adsorbate": [0.0, 0.0]}}, "HSE06": {"clean_slab_over_the_whole_zone": {"highest_filled": -7.19, "lowest_empty": -4.08}, "free_adsorbate": {"highest_filled": -11.59}, "with_the_adsorbate_on_the_mesh": {"highest_filled": -7.05, "lowest_empty": -3.91, "shares_of_those_on_the_adsorbate": [0.0, 0.0]}}}, "runs_below": "They are those on the slab with its adsorbate, and any that ran out of memory. The references' had like inputs, and are left out with their warnings. The first steps were stopped after six on purpose, which the DFT code can call a failure.", "run_times": ["search for poses with the learned potential PET-MAD-S 1.6.0 and D3 (122 atoms): 549 s on 16 vCPUs (Intel Xeon).", "r²SCAN+rVV10 first steps from several poses in the DFT code, 3 runs (122 atoms): 265 to 903 s each on 8 vCPUs (AMD EPYC, Intel Xeon).", "r²SCAN+rVV10 relaxation, 3 runs (122 atoms): 83 to 162 s each on 8 vCPUs (AMD EPYC, Intel Xeon).", "relaxations with a learned potential, and not DFT (122 atoms): 17 s on one shared H100.", "r²SCAN+rVV10 forces at displaced structures, for vibrations, in the DFT code (122 atoms): 481 s on 8 vCPUs (Intel Xeon).", "r²SCAN+rVV10 single point, 3 runs (122 atoms): 147 to 298 s each on 8 vCPUs (AMD EPYC, Intel Xeon).", "rev-vdW-DF2 and RPBE single points, 2 runs (122 atoms): 33 to 134 s each on 8 vCPUs (AMD EPYC, Intel Xeon).", "HSE06 single point, 2 runs (122 atoms): 341 to 350 s each on 8 vCPUs (AMD EPYC).", "ωB97M-V single point, 2 runs (122 atoms): 1,133 to 1,573 s each on 8 vCPUs (AMD EPYC, Intel Xeon)."]}